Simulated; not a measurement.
{"formula": "Sn2GeF8", "space_group": "C2/m", "property": "one free layer's structure and bands, and the energy to peel it off the crystal", "method": {"name": "r²SCAN+rVV10, with HSE06 for the gap that is marked so", "program": "dft", "known_error": "In our tests its exfoliation energies lay within the wide scatter of measurements for three crystals and 35% under the one measurement for a fourth, the gaps of 11 monolayers were on average a fifth narrower than tunnelling spectra give on a substrate (which itself narrows them), and the ionisation energies of three dichalcogenides were within 0.15 eV of the usual values on a substrate, so that with the narrow gaps their affinities came out 0.4 to 0.6 eV too large, while wide-gap BN's ionisation energy was 1.5 eV too small. Those tests were all without HSE06."}, "notes": ["Energies are for each Å² that the layer has in the crystal.", "Here k is in the reciprocal vectors of the layer's cell.", "The layer's other figures leave out spin–orbit coupling.", "The shortest contact between the crystal's layers is F–F.", "The layer was relaxed with about 14 Å of vacuum between its images, keeping its symmetry, and wasn't tested for distortions or unstable vibrations. Its cell is converged to about 0.3% by its stress, with any steps made between relaxations in fixed cells.", "The space group and the ground state are the bulk crystal's, as are the sizes of the errors in the later notes, though their warnings about the method hold for the layer too.", "The remaining notes are on the crystal's structure and ground state.", "The gap of a halide in r²SCAN+rVV10 is typically 25 to 35% too narrow, by our tests."], "caution": "Some of these results are doubtful; see the notes after them.", "structure": {"free_layer": {"layer_group_in_its_standard_setting": "c2/m11", "cell": {"a": 5.804, "b": 5.804, "gamma": 105.14}, "columns": ["element", "x", "y", "height_Å"], "atoms": [["Sn", 0.0956, 0.9044, -1.502], ["Sn", 0.9044, 0.0956, 1.502], ["Ge", 0.5, 0.5, 0.0], ["F", 0.3505, 0.6495, -1.157], ["F", 0.4076, 0.2316, -0.993], ["F", 0.7684, 0.5924, -0.993], ["F", 0.8801, 0.1199, -0.57], ["F", 0.1199, 0.8801, 0.57], ["F", 0.2316, 0.4076, 0.993], ["F", 0.5924, 0.7684, 0.993], ["F", 0.6495, 0.3505, 1.157]], "relaxed_in": "r²SCAN+rVV10"}, "bulk_crystal": {"cell": {"a": 9.406, "b": 7.13, "c": 5.32, "beta": 105.67}, "sites": [["Sn", "4i", 0.355, 0, 0.7097], ["Ge", "2a", 0, 0, 0], ["F", "4i", 0.1148, 0, 0.7795], ["F", "4i", 0.3999, 0, 0.1167], ["F", "8j", 0.1152, 0.1785, 0.1966]], "relaxed_in": "r²SCAN+rVV10", "starting_structure": "a calculated one from the Alexandria database"}}, "values": {"exfoliation_energy_meV_per_Å2": 12.6, "exfoliation_energy_meV_per_atom": 38, "layer_band_gap_eV": 4.56, "layer_gap_is_direct": true, "layer_valence_top_at": "k = (0.5, 0)", "layer_conduction_bottom_at": "k = (0.5, 0)", "layer_band_gap_hse06_eV": 5.23, "layer_band_gap_with_spin_orbit_eV": 4.54, "layer_ionisation_energy_eV": 6.85, "layer_electron_affinity_eV": 2.29, "layer_magnetic_order": "none", "layer_thickness_between_outermost_nuclei_Å": 3.0, "layer_strain_when_freed_percent": {"least": -2.0, "greatest": -1.0}, "layer_spacing_in_the_crystal_Å": 5.12, "shortest_contact_between_layers_Å": 3.17}, "ground_state": {"method": "r²SCAN+rVV10", "program": "dft", "energy_above_hull_meV_per_atom": 24, "magnetic_order": "none"}, "notes_on_the_results": {"notes": ["Where the edges lie is less sure than the gap, since other valleys may come close.", "In HSE06, by the DFT code, at the same positions and without spin–orbit coupling, the layer's gap is 5.23 eV, direct or nearly so. The crystal's gap in HSE06 is 4.91 eV.", "In the DFT code's r²SCAN+rVV10, the layer's gap is 4.54 eV with spin–orbit coupling and 4.56 eV without."]}, "run_times": {"this_property": ["r²SCAN+rVV10 single point, 6 runs (11 atoms): from 10 s (96 k-points) to 13 s (16 k-points, cell with vacuum) on 4 vCPUs (AMD EPYC), summing to 73 s.", "r²SCAN+rVV10 relaxation in a fixed cell, 4 runs (11 atoms, 16 k-points, cell with vacuum): from 7 s to 8 s (both of those: 5 steps) on 16 vCPUs (AMD EPYC), summing to 31 s.", "r²SCAN+rVV10 single point with band energies, 5 runs (11 atoms, 16 k-points, cell with vacuum): from 8 s (bands at 40 k-points) to 10 s (bands at 44 k-points) on 16 vCPUs (AMD EPYC), summing to 45 s.", "HSE06 single point with band energies, 2 runs (11 atoms): 17 s (36 k-points, bands at 6 k-points) and 18 s (12 k-points, bands at 1 k-point, cell with vacuum) on 16 vCPUs (AMD EPYC).", "r²SCAN+rVV10+SOC single point with band energies (11 atoms, 15 k-points, bands at 9 k-points): 17 s on 16 vCPUs (AMD EPYC).", "Together these used 39 vCPU-minutes."]}}